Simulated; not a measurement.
{"formula": "Sr2PdIn2Sn4", "space_group": "I4/mmm", "property": "optical response and colour of a metal", "method": {"name": "r²SCAN", "program": "dft", "known_error": "In our tests on 21 metals, its reflectance near 633 nm missed the measured one by 4 percentage points in the median, but by 19 to 28 in copper, TiN and AuAl₂, and in an earlier test by 38 in VN."}, "notes": ["The spectrum is that of independent particles, without local fields or spin–orbit coupling. The free electrons' damping isn't calculated, but taken as 0.1 eV. The transitions between bands are smeared by 0.1 eV, and their lifetimes, which would smooth peaks and dips, are left out.", "A reflectance is a flat surface's at normal incidence, and the colour is that of its mirror reflection in daylight. They and ε are means over polarisations. The film is free-standing and has that mean ε, and the sunlight is AM1.5G. The sphere is far smaller than the wavelength, and a value for a range is a mean over photon energy.", "The lowest plasmon is taken as the first energy at which ε₁ rises through zero with an ε₂ under 2, or under 5 if that zero is sharp. The strongest peak of energy loss can lie far higher. Over 8 eV ε₁ often grazes zero, so the plasmon can be many eV wide, and another zero could have counted. Its energy hasn't been tested against measurement."], "values": {"unscreened_plasma_energy_of_free_electrons_eV": 4.64, "least_unscreened_plasma_energy_over_polarisations_eV": 3.92, "polarisation_of_plasmon_and_onset": "across c", "lowest_plasmon_eV": 11.86, "interband_onset_eV": null, "reflectance_percent": {"450 nm": 64, "550 nm": 66, "633 nm": 65, "650 nm": 64}, "permittivity_at_633_nm": {"ε1": -8.0, "ε2": 23}, "interband_ε2": {"0.5 eV": 98, "0.75 eV": 41, "1 eV": 24, "1.25 eV": 26, "1.5 eV": 28, "2 eV": 23, "3 eV": 11, "5 eV": 4.9}, "plasmonic_quality_−ε1/ε2_at_633_nm": 0.34, "colour_CIELAB": {"L*": 85, "a*": -2, "b*": 2, "C*": 2}, "sunlight_absorbed_by_an_opaque_piece_percent": 32, "daylight_through_a_10_nm_film_percent": 20, "width_of_hyperbolic_range_eV": 0.0, "absorption_of_a_small_sphere_in_water_um2_per_um3": {"400 to 700 nm": 15, "700 to 1350 nm": 4.5}, "mean_interband_ε2_from_800_to_2500_nm": 37}, "structure": {"cell": {"a": 7.106, "c": 9.722}, "sites": [["Sr", "4d", 0, 0.5, 0.25], ["Pd", "2a", 0, 0, 0], ["In", "4e", 0, 0, 0.28], ["Sn", "8h", 0.2726, 0.2726, 0]], "relaxed_in": "r²SCAN", "starting_structure": "a calculated one from the Alexandria database"}, "ground_state": {"method": "r²SCAN", "program": "dft", "energy_above_hull_meV_per_atom": 108, "magnetic_order": "none"}, "notes_on_the_results": {"notes": ["The free electrons' plasma energy is 4.64 eV (5.0 across c and 3.9 along c). The plasmon is given for light polarised across c, where the crystal conducts best. With the transitions between bands, the lowest plasmon lies at 11.86 eV, where that polarisation's ε₁ rises through zero and ε₂, with the free electrons' part, is 0.34.", "For light polarised across c, the ε₂ of the transitions between bands is already over 1 at 0.3 eV, the lowest energy that is looked at, so no onset is given. A clear window, in which it stays under 1 just above the plasmon, is looked for only where the plasmon lies under 5 eV.", "At 633 nm, by axis, ε is −12 + 21i across c and 0.30 + 29i along c. Depending on the polarisation, it reflects 67% across c and 59% along c, a contrast of 8 points.", "The absorption of a small sphere of it in water has no strong, clear peak between 0.5 and 5 eV, but rises to 108 μm² per μm³ by 5 eV. The sphere's plasmon needs ε₁ near −3.5 and a small ε₂.", "From 1.09 eV to 1.96 eV, ε₁ is negative for one polarisation and positive for another. But to count as hyperbolic it has to be larger in size than ε₂ in both, and no such range is 0.05 eV wide. Within that stretch it comes nearest at 1.20 eV, where ε is −19 + 27i across c and 7.2 + 23i along c."]}, "run_times": {"this_property": ["r²SCAN single point with independent-particle optics (9 atoms, 7×7×7 k-mesh, 144 bands, k·p interpolation between the k-points): 2.0 min on 4 vCPUs (AMD EPYC)."]}}